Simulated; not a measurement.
{"formula": "Ag2Au3Zn3", "space_group": "Immm", "property": "relaxed structure and formation energy", "method": {"name": "r²SCAN", "program": "dft", "known_error": "On alloys and other crystals with few anions or none in our tests, it missed measured formation enthalpies by 0.05 eV per atom and volumes by 1.5% on average. Its competing phases and elements may have used any of our builds. Put on one zero, their energies agreed within 0.13 meV per atom in nine of ten, but about one magnetic run in fifty ended in another state."}, "notes": ["The values with spin–orbit coupling rest on a further run, with no atom moved. All the others leave it out.", "The hull is built from a list of measured and predicted phases of these elements, in the same method. Most of those were relaxed by a learned potential and then loosely by DFT, which in a few left the potential's cell as it was.", "In our tests the cohesive energies of 22 transition metals missed by 0.4 eV per atom on average, and a compound carries its elements' errors in proportion.", "The states at the Fermi level are averaged over about 0.1 eV.", "A label such as Au1 counts that element's sites, in the structure's order.", "The formation energy is relative to fcc Ag, fcc Au and hcp Zn."], "caution": "Some of these results are doubtful; see the notes after them.", "values": {"formation_energy_eV_per_atom": -0.155, "energy_above_hull_meV_per_atom": 29, "cohesive_energy_eV_per_atom": 2.71, "band_gap_eV": 0.0, "states_at_fermi_level_per_eV_per_atom": 0.27, "unenhanced_sommerfeld_coefficient_mJ_per_K2_per_mol_of_atoms": 0.64, "density_g_per_cm3": 12.98, "volume_Å3_per_atom": 16.04, "magnetic_order": "none", "formation_energy_with_spin_orbit_eV_per_atom": -0.163, "band_gap_with_spin_orbit_eV": 0.0, "states_at_fermi_level_with_spin_orbit_per_eV_per_atom": 0.28, "dimensions_of_bonding": 3, "is_polar": false, "nearest_neighbours_Å": {"Au–Zn": 2.73, "Ag–Zn": 2.74}, "neighbours": {"Ag": "4 Zn (2 at 2.74 and 2 at 3.02 Å), 4 Ag at 2.77 Å and 4 Au (2 at 2.89 and 2 at 2.98 Å) [cuboctahedron]", "Au1": "8 Zn (4 at 2.77 and 4 at 2.78 Å) and 4 Au at 2.92 Å [cuboctahedron]", "Au2": "6 Zn (2 at 2.73 and 4 at 2.77 Å), 4 Ag (2 at 2.89 and 2 at 2.98 Å) and 2 Au at 2.92 Å [cuboctahedron]", "Zn1": "8 Au (4 at 2.73 and 4 at 2.77 Å) and 4 Zn at 2.97 Å [cuboctahedron]", "Zn2": "4 Ag (2 at 2.74 and 2 at 3.02 Å), 6 Au (4 at 2.77 and 2 at 2.78 Å) and 2 Zn at 2.97 Å [cuboctahedron]"}, "lowest_mixture_of_other_formulas": [{"formula": "AgAuZn", "space_group": "P6_3/mmc", "share_of_atoms": 0.75, "formation_energy_eV_per_atom": -0.169, "structure_is_by_analogy": true}, {"formula": "AuZn", "space_group": "P2_13", "share_of_atoms": 0.25, "formation_energy_eV_per_atom": -0.232, "structure_is_by_analogy": true}], "energy_above_that_mixture_meV_per_atom": 29}, "structure": {"cell": {"a": 3.629, "b": 4.183, "c": 16.906}, "sites": [["Ag", "4i", 0, 0, 0.2461], ["Au", "2a", 0, 0, 0], ["Au", "4j", 0.5, 0, 0.3793], ["Zn", "2c", 0.5, 0.5, 0], ["Zn", "4j", 0.5, 0, 0.1246]], "relaxed_in": "r²SCAN", "before_relaxation": {"source": "a calculated one from the Alexandria database", "space_group": "Immm", "cell": {"a": 3.073, "b": 4.602, "c": 18.811}, "sites": [["Ag", "4i", 0, 0, 0.238], ["Au", "2a", 0, 0, 0], ["Au", "4j", 0.5, 0, 0.3737], ["Zn", "2c", 0.5, 0.5, 0], ["Zn", "4j", 0.5, 0, 0.1194]]}}, "notes_on_the_results": {"notes": ["DFT reaches this structure both by itself and after a learned potential has taken the relaxation's first steps. No distortion of lower symmetry was looked for, except any that an order of spins or orbitals brings, so the crystal may be unstable against one.", "The crystal's relaxation moved far from the starting structure.", "The AuZn in the mixture lies 10 meV per atom below a measured form, which is in space group Pm-3m (COD 1510322).", "Another structure of this formula, one from Alexandria in space group Immm too, lies 5 meV per atom above the crystal, which counts as a tie, and has nearly the same volume.", "No lower state came from starting with parallel spins."]}, "run_times": {"relaxation_and_ground_state": ["The learned potential PET-MAD, first guess at the structure, which DFT may not use (8 atoms): 16 s on 4 vCPUs (AMD EPYC).", "r²SCAN single point, 10 runs (8 atoms): from 8 s (64 k-points, spin-polarised) to 29 s (720 k-points) on 4 vCPUs (AMD EPYC), summing to 2.5 min.", "r²SCAN relaxation, 4 runs (8 atoms): from 9 s (320 k-points, 7 steps) to 44 s (720 k-points, 22 steps) on 16 vCPUs (AMD EPYC), summing to 81 s.", "r²SCAN relaxation (8 atoms, 96 k-points, 6 steps): 14 s on 4 vCPUs (AMD EPYC).", "r²SCAN single point with band energies (8 atoms, 392 k-points, bands at 282 k-points): 12 s on 16 vCPUs (AMD EPYC).", "r²SCAN single point with density of states (8 atoms, 200 k-points, 1,600-point k-mesh for the density of states): 9 s on 16 vCPUs (AMD EPYC).", "r²SCAN+SOC single point with density of states (8 atoms, 200 k-points, 1,600-point k-mesh for the density of states): 36 s on 16 vCPUs (AMD EPYC).", "Together these used 49 vCPU-minutes."]}}